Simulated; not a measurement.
{"title": "The residual resistivity of RuAl (CsCl type) with Ta on sites of Al, 6.1 for each 100 of all its sites, which is 12% of its Al sites", "composition, at.%": {"Ru": 50.0, "Al": 43.9, "Ta": 6.1}, "the perfect crystal": "RuAl (CsCl type), Pm-3m (221)", "series": ["The residual resistivity of RuAl (CsCl type) with Ta on sites of Al", "The residual resistivity of RuAl (CsCl type) with defects, about 6 for each 100 of all the crystal's sites", "The residual resistivity of aluminides with Ta on sites of Al, about 6 for each 100 of all the crystal's sites"], "method": "The Kubo–Greenwood formula, summed by our own script on the levels and velocities of plane-wave PAW DFT in VASP 6.6.1, in r²SCAN, PBEsol and LDA, all on structures that PBEsol relaxed at 400 eV on 2×2×2 k-points. Each method has one self-consistent run on each cell, on 8 other inequivalent k-points, at 400 eV, with a Gaussian smearing of 0.1 eV and the PBE PAW datasets Al, Ru and Ta. The runs have no spin, and no moments were tried. A periodic cell conducts perfectly by itself, so each one's conductivity, as a mean over directions, was summed with an added scattering rate η of 0.1 to 0.5 eV (a Lorentzian's half width), and fitted to 1/(ρ + aη) + cη. The result is the cells' mean ρ, and the extrapolation is our own. The atoms are at rest, so it leaves out phonons, as well as grain boundaries, surfaces, spin–orbit coupling and localisation beyond the cell.", "structures found by": "Three supercells of different shapes each had 106 Ru and 106 Al sites. In each, 13 random Al atoms were replaced by Ta. Each cell was shaken and relaxed on the learned potential PET-MAD, and PBEsol then relaxed its atoms and its cell. The disorder is frozen in, and wasn't annealed. We didn't calculate whether the crystal would hold so much, or would hold it in this form, so a real film may instead have other defects, clusters or a second phase.", "our tests": "We compared about 680 of our results with about 3 defects for each 100 sites, in PBEsol, with the dilute limit by another method and program, which they needn't match exactly. In hosts with ample carriers, about 530 defects with no spin gave a median of 0.99 times that limit, with four fifths between 0.78 and 1.22 times, and all between 0.3 and 2.5. Another 70 weak scatterers, whose limit is under 5 µΩ·cm, gave 0.8 to 2.3 times, and 34 that were run with spin 0.2 to 1.9. In semimetals and other hosts with few carriers, 46 gave 0.1 to 3.3 times. That leaves out the cases that we call unresolved and ten whose guests lay in another place, and no larger amount was compared. The functionals share these errors, so their spread is no bound on them.", "lab check": "This method narrowly passed its lab check on crystals. r²SCAN (or PBEsol, for three with moments) was off by a factor of 1.32 on average, where our limit for passing is 1.35, against the measured residual resistivities of 21 crystals with 2 to 26% of vacancies or solutes. It gave 0.6 to 1.3 times the measured value, but 3.5 times for one nitride whose perfect crystal is unstable. It put in the right order all ten pairs that differ only in amount, and whose measured values differ by over 20%. None had interstitials or exchanged atoms, and none was of NiAl, TiN, Ru, Mo, Rh or Ir.", "results": {"r²SCAN": {"the residual resistivity, in µΩ·cm": 24.7, "the same from each cell alone, µΩ·cm": [23.7, 25.0, 25.5], "the same from η of 0.2 to 0.6 eV, µΩ·cm": 26.0, "the same for the perfect crystal, which should give zero, µΩ·cm": 0.2, "states at the Fermi level, per eV and atom": 0.69, "the perfect crystal's states there": 0.78}, "PBEsol": {"the residual resistivity, in µΩ·cm": 24.8, "the same from each cell alone, µΩ·cm": [23.3, 26.3, 24.7], "the same from η of 0.2 to 0.6 eV, µΩ·cm": 26.2, "the same for the perfect crystal, which should give zero, µΩ·cm": 0.2, "states at the Fermi level, per eV and atom": 0.73, "the perfect crystal's states there": 0.81}, "LDA": {"the residual resistivity, in µΩ·cm": 25.1, "the same from each cell alone, µΩ·cm": [23.5, 26.6, 25.1], "the same from η of 0.2 to 0.6 eV, µΩ·cm": 26.5, "the same for the perfect crystal, which should give zero, µΩ·cm": 0.2, "states at the Fermi level, per eV and atom": 0.73, "the perfect crystal's states there": 0.81}}, "the methods' range, as % of their mean": 2, "the resistivity over the number of defects for each 100 of all the sites, µΩ·cm": {"r²SCAN": 4.0, "PBEsol": 4.0, "LDA": 4.1}, "the relaxed cells, in PBEsol": {"density, g/cm³": 9.05, "the perfect crystal's density, g/cm³": 8.06, "swelling over the perfect crystal with as many sites, % by volume (unsure by 0.5 points or more)": 2.2, "the largest principal strain of any cell against the perfect crystal, at equal volumes, % (unsure by up to 2 points)": 0.2, "rms move of the atoms from their sites, Å": 0.03, "shortest and typical distance from an atom of the first element to the nearest of the second, Å": {"Ta–Ta": [3.06, 3.86], "Ta–Al": [2.92, 2.97], "Ta–Ru": [2.56, 2.59], "Al–Al": [2.92, 2.96], "Al–Ru": [2.55, 2.57], "Ru–Ru": [2.92, 2.96]}}, "the first cell": {"vectors, Å": [[-0.001, -11.994, 5.992], [2.998, -5.998, -11.988], [14.988, 3.0, 2.996]], "atoms, Å": [["Al", 4.46, -10.47, -7.48], ["Al", 4.49, -16.5, -4.48], ["Al", 4.49, -13.48, -4.48], ["Al", 4.49, -13.48, -1.51], ["Al", 4.48, -10.47, -4.48], ["Al", 4.46, -10.48, -1.53], ["Al", 4.49, -10.52, 1.47], ["Al", 4.5, -10.49, 4.51], ["Al", 4.46, -7.52, -7.47], ["Al", 4.48, -7.51, -4.5], ["Al", 4.48, -7.51, -1.52], ["Al", 4.51, -7.49, 4.51], ["Al", 4.46, -4.51, -7.48], ["Al", 4.47, -4.51, -4.5], ["Al", 4.49, -4.52, -1.52], ["Al", 7.51, -10.48, -7.47], ["Al", 4.48, -13.5, 1.5], ["Al", 4.5, -1.49, -1.48], ["Al", 4.51, -1.47, 1.5], ["Al", 7.51, -16.52, -4.46], ["Al", 7.49, -13.49, -1.5], ["Al", 7.49, -10.47, -4.47], ["Al", 7.51, -10.49, -1.52], ["Al", 7.49, -10.49, 1.47], ["Al", 7.51, -10.51, 4.5], ["Al", 7.5, -7.51, -7.49], ["Al", 7.48, -7.51, -4.52], ["Al", 7.51, -7.51, -1.51], ["Al", 7.49, -7.47, 1.49], ["Al", 10.49, -13.48, -4.47], ["Al", 7.51, -4.5, -7.49], ["Al", 7.51, -4.51, -1.51], ["Al", 7.5, -4.5, 1.5], ["Al", 10.53, -10.47, -7.49], ["Al", 7.5, -1.48, -1.5], ["Al", 7.49, -1.5, 1.52], ["Al", 10.54, -7.5, -7.5], ["Al", 10.48, -4.51, -10.46], ["Al", 10.52, -13.49, -1.51], ["Al", 10.51, -10.47, -4.5], ["Al", 10.52, -10.49, 1.48], ["Al", 10.51, -7.5, -4.51], ["Al", 10.51, -7.5, -1.47], ["Al", 10.5, -7.47, 1.49], ["Al", 10.51, -7.47, 4.49], ["Al", 13.51, -13.49, -4.5], ["Al", 10.54, -4.52, -7.49], ["Al", 10.51, -4.52, -4.5], ["Al", 10.51, -4.53, -1.48], ["Al", 10.51, -4.5, 1.48], ["Al", 10.51, -4.48, 4.49], ["Al", 10.51, -1.51, -4.51], ["Al", 10.49, -1.51, 1.51], ["Al", 13.49, -7.5, -7.5], ["Al", 10.5, 1.48, 1.52], ["Al", 13.48, -13.51, -1.5], ["Al", 13.51, -10.46, -4.51], ["Al", 13.5, -10.49, -1.5], ["Al", 13.49, -10.49, 1.49], ["Al", 13.5, -10.5, 4.49], ["Al", 13.51, -7.48, -4.51], ["Al", 13.5, -7.48, -1.5], ["Al", 13.51, -7.46, 1.49], ["Al", 13.47, -7.49, 4.48], ["Al", 13.47, -7.46, 7.5], ["Al", 13.48, -4.51, -7.5], ["Al", 13.49, -4.54, -4.5], ["Al", 13.5, -4.51, -1.5], ["Al", 13.5, -4.5, 1.5], ["Al", 13.47, -4.49, 4.49], ["Al", 16.46, -10.47, -4.49], ["Al", 13.51, -1.53, -4.49], ["Al", 13.52, -1.51, -1.51], ["Al", 13.5, -1.53, 1.5], ["Al", 13.46, -1.5, 4.47], ["Al", 13.48, 1.48, 1.52], ["Al", 16.47, -4.51, -7.5], ["Al", 16.47, -10.49, -1.48], ["Al", 16.48, -10.5, 1.49], ["Al", 1.49, -13.51, 1.49], ["Al", 16.46, -7.5, -4.48], ["Al", 16.46, -7.48, -1.48], ["Al", 1.48, -10.51, -1.53], ["Al", 1.47, -10.52, 4.49], ["Al", 16.47, -4.51, -4.48], ["Al", 16.48, -4.49, -1.5], ["Al", 1.47, -7.49, -1.53], ["Al", 1.48, -7.5, 1.5], ["Al", 16.47, -1.48, -4.46], ["Al", 1.49, -4.49, -4.49], ["Al", 1.47, -4.5, -1.53], ["Al", 1.48, -4.49, 1.48], ["Al", 1.49, -1.5, -1.53], ["Ru", 17.96, -8.97, -6.01], ["Ru", 14.97, -8.99, 8.96], ["Ru", 2.99, -14.99, -5.99], ["Ru", 3.01, -14.98, -2.99], ["Ru", 2.97, -11.97, -5.97], ["Ru", 2.99, -12.0, -3.0], ["Ru", 3.01, -12.01, -0.03], ["Ru", 3.01, -12.01, 3.01], ["Ru", 2.97, -9.01, -8.98], ["Ru", 2.98, -9.0, -5.99], ["Ru", 2.98, -8.99, -3.0], ["Ru", 2.97, -9.0, -0.04], ["Ru", 3.0, -9.01, 3.02], ["Ru", 2.98, -6.01, -8.95], ["Ru", 2.99, -6.0, -5.99], ["Ru", 2.99, -6.0, -3.0], ["Ru", 2.97, -6.0, -0.02], ["Ru", 2.99, -5.97, 3.0], ["Ru", 3.0, -3.0, -5.99], ["Ru", 3.0, -3.0, -2.99], ["Ru", 2.99, -2.99, -0.05], ["Ru", 3.0, 0.02, -0.01], ["Ru", 5.98, -15.02, -5.99], ["Ru", 5.97, -15.02, -2.98], ["Ru", 5.99, -11.95, -5.99], ["Ru", 5.98, -11.97, -2.98], ["Ru", 5.97, -11.97, -0.03], ["Ru", 5.98, -11.97, 3.01], ["Ru", 5.99, -9.0, -8.96], ["Ru", 5.99, -9.0, -6.0], ["Ru", 5.99, -8.99, -2.99], ["Ru", 6.01, -9.02, -0.03], ["Ru", 6.0, -9.02, 3.0], ["Ru", 6.01, -9.02, 6.0], ["Ru", 6.0, -5.99, -8.96], ["Ru", 5.96, -6.02, -6.02], ["Ru", 5.97, -6.02, -2.98], ["Ru", 6.01, -5.99, -0.03], ["Ru", 5.99, -5.97, 3.0], ["Ru", 5.97, -3.01, -6.02], ["Ru", 5.98, -3.0, -2.98], ["Ru", 6.02, -2.98, -0.03], ["Ru", 6.01, -2.98, 3.02], ["Ru", 6.01, 0.01, 0.0], ["Ru", 9.01, -15.0, -2.97], ["Ru", 9.0, -11.95, -5.98], ["Ru", 9.0, -11.99, -3.0], ["Ru", 9.01, -11.99, -0.01], ["Ru", 9.01, -11.98, 2.99], ["Ru", 9.0, -9.0, -5.99], ["Ru", 8.99, -8.97, -3.02], ["Ru", 8.98, -8.98, 0.02], ["Ru", 9.0, -8.99, 2.96], ["Ru", 8.99, -8.99, 6.04], ["Ru", 9.0, -6.0, -8.97], ["Ru", 9.02, -6.03, -6.02], ["Ru", 9.02, -6.03, -2.99], ["Ru", 8.99, -6.0, 0.0], ["Ru", 9.01, -5.97, 2.98], ["Ru", 9.01, -3.0, -6.01], ["Ru", 9.0, -3.02, -3.0], ["Ru", 8.98, -3.01, 0.01], ["Ru", 9.0, -3.0, 2.99], ["Ru", 8.99, 0.0, 0.02], ["Ru", 12.0, -14.99, -3.01], ["Ru", 12.01, -11.97, -5.97], ["Ru", 12.02, -12.0, -3.02], ["Ru", 12.02, -12.02, 0.02], ["Ru", 12.02, -12.0, 2.98], ["Ru", 12.0, -8.99, -5.99], ["Ru", 12.02, -8.97, -3.01], ["Ru", 12.02, -8.97, 0.02], ["Ru", 12.02, -8.97, 2.97], ["Ru", 12.02, -8.98, 6.01], ["Ru", 12.0, -6.0, -9.0], ["Ru", 12.0, -6.01, -5.99], ["Ru", 11.99, -6.01, -2.99], ["Ru", 12.0, -5.99, 0.0], ["Ru", 11.99, -5.99, 2.99], ["Ru", 11.99, -5.99, 5.99], ["Ru", 12.0, -3.0, -5.99], ["Ru", 12.01, -3.03, -3.01], ["Ru", 12.02, -3.02, 0.01], ["Ru", 11.99, -3.0, 2.98], ["Ru", 12.02, -0.01, 0.02], ["Ru", 11.99, -0.01, 2.99], ["Ru", 14.97, -15.01, -3.01], ["Ru", 14.96, -11.97, -3.01], ["Ru", 14.96, -11.98, 0.02], ["Ru", 14.98, -11.99, 2.99], ["Ru", 14.99, -8.99, -6.0], ["Ru", 14.98, -8.99, -2.98], ["Ru", 14.98, -9.0, -0.01], ["Ru", 14.96, -9.02, 2.97], ["Ru", 14.95, -9.01, 6.01], ["Ru", 15.0, -5.99, -6.01], ["Ru", 14.99, -6.0, -2.99], ["Ru", 14.99, -5.99, 0.0], ["Ru", 14.98, -5.98, 2.99], ["Ru", 14.95, -5.99, 6.0], ["Ru", 14.97, -3.03, -5.98], ["Ru", 14.99, -3.01, -3.0], ["Ru", 14.98, -3.0, -0.01], ["Ru", 14.99, -3.0, 3.0], ["Ru", 14.97, 0.0, 0.0], ["Ru", 14.98, -0.01, 2.98], ["Ta", 4.5, -7.54, 1.47], ["Ta", 4.51, -4.42, 1.46], ["Ta", 7.47, -13.51, -4.48], ["Ta", 7.53, -7.48, 4.51], ["Ta", 7.48, -4.58, -4.52], ["Ta", 7.45, -13.46, 1.49], ["Ta", 10.54, -10.46, -1.51], ["Ta", 10.53, -10.43, 4.51], ["Ta", 10.52, -1.55, -1.48], ["Ta", 16.45, -13.5, -1.47], ["Ta", 1.47, -10.53, 1.49], ["Ta", 4.47, -13.47, -7.48], ["Ta", 4.49, -7.49, -10.49]]}, "run_times": ["relaxations with the learned potential PET-MAD, and not DFT, 4 runs (212 atoms): 24 to 36 s each on 4 vCPUs (AMD EPYC).", "PBEsol relaxation, in VASP, 4 runs (212 atoms): 563 to 1,506 s each on 32 vCPUs (AMD EPYC, Intel Xeon).", "r²SCAN single point with optical matrix elements, in VASP, 6 runs (212 atoms): 1,900 to 3,314 s each on 32 vCPUs (AMD EPYC).", "PBEsol single point with optical matrix elements, in VASP, 6 runs (212 atoms): 965 to 2,622 s each on 32 vCPUs (AMD EPYC, Intel Xeon).", "LDA single point with optical matrix elements, in VASP, 6 runs (212 atoms): 1,950 to 2,694 s each on 32 vCPUs (AMD EPYC)."]}